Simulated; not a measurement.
{"material": "amorphous Sr₀.₈Ge₀.₂O₁.₂ on 4H-SiC", "family": "amorphous insulators on GaN and silicon carbide", "design": {"channel": "4H-SiC", "host": "Sr", "guest": "Ge", "share": 0.2, "nitrogen": 0}, "what": "one periodic stack of amorphous Sr₀.₈Ge₀.₂O₁.₂ and 4H-SiC(0001), with two interfaces", "formula": "Sr36C120Ge9H24O66Si120", "method": "Quenched from the melt with the learned potential PET-MAD, and partly relaxed in r²SCAN with the channel's inner planes held. The barriers use this stack's line-up, HSE06 edges for the channel, and dielectric-dependent PBE0 edges for the vibrating glass. The channel is two mirrored halves, whose backs are capped with hydrogen and face each other across a gap.", "check_against_measurements": {"summary": "Barriers for holes were compared with 18 photoemission values from three groups, mostly of simple oxides on GaN. A change of insulator within one group's values was 0.63 eV off, against 1.03 eV for predicting no change, but among the metal oxides alone it was hardly better than predicting no change. Barriers for electrons failed the same check (1.6 eV off, no better than no change), and oxynitrides, the interface's own dipole and the other properties are unchecked.", "properties": {"barrier for holes": {"bar": "missed, with an error in a change of 0.63 eV, where 0.5 was allowed and predicting no change gives 1.03", "least_change_taken_as_resolved": "0.65 eV"}}, "failed": {"barrier for electrons": "an error in a change of 1.63 eV, against a bar of 0.50 and 1.60 for predicting no change"}}, "known_limit": "Against 12 measured cases on GaN and SiC, ten of this method's conduction edges were within about 0.8 eV, as often high as low. MgO's was about 3 eV too low, and that of an oxide of Al and Ti 1.5 eV too high. So a change in the barrier for electrons between insulators was no better than predicting none.", "caveats": ["By our own rule, a cell is partly crystallised if its cations' strongest Bragg peak is over half a perfect crystal's. Glassy ones have 0.15 to 0.4 of it, and some lie between.", "The hybrid's gaps of these glasses can miss those of real films by about 2 eV either way. Silica's is 9.9 eV against a measured 8.9 (Afanas'ev and Stesmans, 2000), and MgO's barriers on GaN are 2.3 eV for holes and 0.1 for electrons, against a measured 1.2 and 2.8 (Supardan and colleagues, 2019)."], "quench_ps": 13.8, "partly_crystallised": false, "strongest_bragg_peak_of_the_cations": 0.199, "barriers_ev": {"electrons": 0.382, "holes": 1.228}, "r2scan_gap_at_one_k_point_ev": 0.002, "largest_force_left_ev_angstrom": 0.055, "structure_from_learned_potential": {"lattice_angstrom": [[9.228, 5.328, 0.0], [-9.228, 5.328, 0.0], [0.0, 0.0, 49.76]], "sites_fractional": [["Si", 0.0041, 0.5001, 0.5528], ["Si", 0.1627, 0.8312, 0.5525], ["Si", 0.9992, 0.0029, 0.5415], ["Si", 0.1709, 0.3385, 0.552], ["Si", 0.3342, 0.6695, 0.5529], ["Si", 0.3302, 0.161, 0.5527], ["Si", 0.5006, 0.5075, 0.5517], ["Si", 0.6811, 0.8387, 0.552], ["Si", 0.5038, 0.0002, 0.5531], ["Si", 0.6628, 0.3344, 0.5543], ["Si", 0.8305, 0.6656, 0.5429], ["Si", 0.8389, 0.1722, 0.5523], ["C", 0.1663, 0.6683, 0.5387], ["C", 0.3325, 0.9968, 0.5391], ["C", 0.1683, 0.168, 0.5379], ["C", 0.3339, 0.5031, 0.5381], ["C", 0.5074, 0.8345, 0.5396], ["C", 0.4973, 0.3339, 0.5397], ["C", 0.6677, 0.669, 0.5366], ["C", 0.8351, 0.0059, 0.5364], ["C", 0.6695, 0.171, 0.5396], ["C", 0.8336, 0.4994, 0.5392], ["C", 0.9986, 0.834, 0.537], ["C", 0.0034, 0.3358, 0.5383], ["Si", 0.1677, 0.667, 0.501], ["Si", 0.3342, 0.9992, 0.5012], ["Si", 0.1681, 0.1685, 0.4995], ["Si", 0.3328, 0.5007, 0.5007], ["Si", 0.5009, 0.8334, 0.5014], ["Si", 0.4993, 0.3325, 0.5014], ["Si", 0.6652, 0.6666, 0.4991], ["Si", 0.8322, 0.0015, 0.499], ["Si", 0.6667, 0.1677, 0.5014], ["Si", 0.8328, 0.4983, 0.5001], ["Si", 0.0006, 0.8332, 0.4985], ["Si", 0.001, 0.3345, 0.5008], ["C", 0.1667, 0.5, 0.4876], ["C", 0.3333, 0.8333, 0.4876], ["C", 0.1667, 1.0, 0.4876], ["C", 0.3333, 0.3333, 0.4876], ["C", 0.5, 0.6667, 0.4876], ["C", 0.5, 0.1667, 0.4876], ["C", 0.6667, 0.5, 0.4876], ["C", 0.8333, 0.8333, 0.4876], ["C", 0.6667, 1.0, 0.4876], ["C", 0.8333, 0.3333, 0.4876], ["C", 0.0, 0.6667, 0.4876], ["C", 0.0, 0.1667, 0.4876], ["Si", 0.1667, 0.5, 0.4495], ["Si", 0.3333, 0.8333, 0.4495], ["Si", 0.1667, 1.0, 0.4495], ["Si", 0.3333, 0.3333, 0.4495], ["Si", 0.5, 0.6667, 0.4495], ["Si", 0.5, 0.1667, 0.4495], ["Si", 0.6667, 0.5, 0.4495], ["Si", 0.8333, 0.8333, 0.4495], ["Si", 0.6667, 1.0, 0.4495], ["Si", 0.8333, 0.3333, 0.4495], ["Si", 0.0, 0.6667, 0.4495], ["Si", 0.0, 0.1667, 0.4495], ["C", 0.1667, 0.6667, 0.4369], ["C", 0.3333, 0.0, 0.4369], ["C", 0.1667, 0.1667, 0.4369], ["C", 0.3333, 0.5, 0.4369], ["C", 0.5, 0.8333, 0.4369], ["C", 0.5, 0.3333, 0.4369], ["C", 0.6667, 0.6667, 0.4369], ["C", 0.8333, 0.0, 0.4369], ["C", 0.6667, 0.1667, 0.4369], ["C", 0.8333, 0.5, 0.4369], ["C", 0.0, 0.8333, 0.4369], ["C", 0.0, 0.3333, 0.4369], ["Si", 0.1667, 0.6667, 0.3989], ["Si", 0.3333, 0.0, 0.3989], ["Si", 0.1667, 0.1667, 0.3989], ["Si", 0.3333, 0.5, 0.3989], ["Si", 0.5, 0.8333, 0.3989], ["Si", 0.5, 0.3333, 0.3989], ["Si", 0.6667, 0.6667, 0.3989], ["Si", 0.8333, 0.0, 0.3989], ["Si", 0.6667, 0.1667, 0.3989], ["Si", 0.8333, 0.5, 0.3989], ["Si", 0.0, 0.8333, 0.3989], ["Si", 0.0, 0.3333, 0.3989], ["C", 1.0, 0.5, 0.3864], ["C", 0.1667, 0.8333, 0.3864], ["C", 0.0, 0.0, 0.3864], ["C", 0.1667, 0.3333, 0.3864], ["C", 0.3333, 0.6667, 0.3864], ["C", 0.3333, 0.1667, 0.3864], ["C", 0.5, 0.5, 0.3864], ["C", 0.6667, 0.8333, 0.3864], ["C", 0.5, 1.0, 0.3864], ["C", 0.6667, 0.3333, 0.3864], ["C", 0.8333, 0.6667, 0.3864], ["C", 0.8333, 0.1667, 0.3864], ["Si", 1.0, 0.5, 0.3483], ["Si", 0.1667, 0.8333, 0.3483], ["Si", 0.0, 0.0, 0.3483], ["Si", 0.1667, 0.3333, 0.3483], ["Si", 0.3333, 0.6667, 0.3483], ["Si", 0.3333, 0.1667, 0.3483], ["Si", 0.5, 0.5, 0.3483], ["Si", 0.6667, 0.8333, 0.3483], ["Si", 0.5, 1.0, 0.3483], ["Si", 0.6667, 0.3333, 0.3483], ["Si", 0.8333, 0.6667, 0.3483], ["Si", 0.8333, 0.1667, 0.3483], ["C", 0.1667, 0.6667, 0.3357], ["C", 0.3333, 0.0, 0.3357], ["C", 0.1667, 0.1667, 0.3357], ["C", 0.3333, 0.5, 0.3357], ["C", 0.5, 0.8333, 0.3357], ["C", 0.5, 0.3333, 0.3357], ["C", 0.6667, 0.6667, 0.3357], ["C", 0.8333, 0.0, 0.3357], ["C", 0.6667, 0.1667, 0.3357], ["C", 0.8333, 0.5, 0.3357], ["C", 0.0, 0.8333, 0.3357], ["C", 0.0, 0.3333, 0.3357], ["H", 0.1667, 0.6667, 0.3141], ["H", 0.3333, 0.0, 0.3141], ["H", 0.1667, 0.1667, 0.3141], ["H", 0.3333, 0.5, 0.3141], ["H", 0.5, 0.8333, 0.3141], ["H", 0.5, 0.3333, 0.3141], ["H", 0.6667, 0.6667, 0.3141], ["H", 0.8333, 0.0, 0.3141], ["H", 0.6667, 0.1667, 0.3141], ["H", 0.8333, 0.5, 0.3141], ["H", 0.0, 0.8333, 0.3141], ["H", 0.0, 0.3333, 0.3141], ["Si", 0.9988, 0.5021, 0.9997], ["Si", 0.1667, 0.8342, 0.0017], ["Si", 0.9967, 0.0008, 0.998], ["Si", 0.1705, 0.3397, 0.9978], ["Si", 0.3332, 0.6675, 0.0021], ["Si", 0.3277, 0.1647, 0.9977], ["Si", 0.5014, 0.5041, 0.9976], ["Si", 0.662, 0.8353, 0.9986], ["Si", 0.4974, 0.9995, 0.0021], ["Si", 0.6613, 0.3271, 0.0001], ["Si", 0.8304, 0.6645, 0.0008], ["Si", 0.8268, 0.1684, 0.9984], ["C", 0.1642, 0.666, 0.0135], ["C", 0.3311, 0.0015, 0.0134], ["C", 0.1637, 0.168, 0.0115], ["C", 0.3353, 0.5022, 0.0126], ["C", 0.4979, 0.8338, 0.014], ["C", 0.4968, 0.3335, 0.0113], ["C", 0.6664, 0.6689, 0.0122], ["C", 0.8311, 0.0029, 0.0114], ["C", 0.664, 0.1649, 0.0135], ["C", 0.8305, 0.4975, 0.0126], ["C", 0.9984, 0.8337, 0.0122], ["C", 0.9982, 0.3345, 0.0111], ["Si", 0.166, 0.6662, 0.051], ["Si", 0.3329, 0.0008, 0.0508], ["Si", 0.1661, 0.1671, 0.0495], ["Si", 0.334, 0.4998, 0.0503], ["Si", 0.5001, 0.8333, 0.0511], ["Si", 0.4989, 0.3334, 0.0497], ["Si", 0.6662, 0.6669, 0.0501], ["Si", 0.8333, 0.001, 0.0497], ["Si", 0.6666, 0.1663, 0.0509], ["Si", 0.8327, 0.4993, 0.0505], ["Si", 0.9997, 0.834, 0.0504], ["Si", 0.9997, 0.3331, 0.0497], ["C", 0.1667, 0.5, 0.0631], ["C", 0.3333, 0.8333, 0.0631], ["C", 0.1667, 1.0, 0.0631], ["C", 0.3333, 0.3333, 0.0631], ["C", 0.5, 0.6667, 0.0631], ["C", 0.5, 0.1667, 0.0631], ["C", 0.6667, 0.5, 0.0631], ["C", 0.8333, 0.8333, 0.0631], ["C", 0.6667, 1.0, 0.0631], ["C", 0.8333, 0.3333, 0.0631], ["C", 0.0, 0.6667, 0.0631], ["C", 0.0, 0.1667, 0.0631], ["Si", 0.1667, 0.5, 0.1012], ["Si", 0.3333, 0.8333, 0.1012], ["Si", 0.1667, 1.0, 0.1012], ["Si", 0.3333, 0.3333, 0.1012], ["Si", 0.5, 0.6667, 0.1012], ["Si", 0.5, 0.1667, 0.1012], ["Si", 0.6667, 0.5, 0.1012], ["Si", 0.8333, 0.8333, 0.1012], ["Si", 0.6667, 1.0, 0.1012], ["Si", 0.8333, 0.3333, 0.1012], ["Si", 0.0, 0.6667, 0.1012], ["Si", 0.0, 0.1667, 0.1012], ["C", 0.1667, 0.6667, 0.1139], ["C", 0.3333, 0.0, 0.1139], ["C", 0.1667, 0.1667, 0.1139], ["C", 0.3333, 0.5, 0.1139], ["C", 0.5, 0.8333, 0.1139], ["C", 0.5, 0.3333, 0.1139], ["C", 0.6667, 0.6667, 0.1139], ["C", 0.8333, 0.0, 0.1139], ["C", 0.6667, 0.1667, 0.1139], ["C", 0.8333, 0.5, 0.1139], ["C", 0.0, 0.8333, 0.1139], ["C", 0.0, 0.3333, 0.1139], ["Si", 0.1667, 0.6667, 0.1518], ["Si", 0.3333, 0.0, 0.1518], ["Si", 0.1667, 0.1667, 0.1518], ["Si", 0.3333, 0.5, 0.1518], ["Si", 0.5, 0.8333, 0.1518], ["Si", 0.5, 0.3333, 0.1518], ["Si", 0.6667, 0.6667, 0.1518], ["Si", 0.8333, 0.0, 0.1518], ["Si", 0.6667, 0.1667, 0.1518], ["Si", 0.8333, 0.5, 0.1518], ["Si", 0.0, 0.8333, 0.1518], ["Si", 0.0, 0.3333, 0.1518], ["C", 1.0, 0.5, 0.1643], ["C", 0.1667, 0.8333, 0.1643], ["C", 0.0, 0.0, 0.1643], ["C", 0.1667, 0.3333, 0.1643], ["C", 0.3333, 0.6667, 0.1643], ["C", 0.3333, 0.1667, 0.1643], ["C", 0.5, 0.5, 0.1643], ["C", 0.6667, 0.8333, 0.1643], ["C", 0.5, 1.0, 0.1643], ["C", 0.6667, 0.3333, 0.1643], ["C", 0.8333, 0.6667, 0.1643], ["C", 0.8333, 0.1667, 0.1643], ["Si", 1.0, 0.5, 0.2024], ["Si", 0.1667, 0.8333, 0.2024], ["Si", 0.0, 0.0, 0.2024], ["Si", 0.1667, 0.3333, 0.2024], ["Si", 0.3333, 0.6667, 0.2024], ["Si", 0.3333, 0.1667, 0.2024], ["Si", 0.5, 0.5, 0.2024], ["Si", 0.6667, 0.8333, 0.2024], ["Si", 0.5, 1.0, 0.2024], ["Si", 0.6667, 0.3333, 0.2024], ["Si", 0.8333, 0.6667, 0.2024], ["Si", 0.8333, 0.1667, 0.2024], ["C", 0.1667, 0.6667, 0.2151], ["C", 0.3333, 0.0, 0.2151], ["C", 0.1667, 0.1667, 0.2151], ["C", 0.3333, 0.5, 0.2151], ["C", 0.5, 0.8333, 0.2151], ["C", 0.5, 0.3333, 0.2151], ["C", 0.6667, 0.6667, 0.2151], ["C", 0.8333, 0.0, 0.2151], ["C", 0.6667, 0.1667, 0.2151], ["C", 0.8333, 0.5, 0.2151], ["C", 0.0, 0.8333, 0.2151], ["C", 0.0, 0.3333, 0.2151], ["H", 0.1667, 0.6667, 0.2366], ["H", 0.3333, 0.0, 0.2366], ["H", 0.1667, 0.1667, 0.2366], ["H", 0.3333, 0.5, 0.2366], ["H", 0.5, 0.8333, 0.2366], ["H", 0.5, 0.3333, 0.2366], ["H", 0.6667, 0.6667, 0.2366], ["H", 0.8333, 0.0, 0.2366], ["H", 0.6667, 0.1667, 0.2366], ["H", 0.8333, 0.5, 0.2366], ["H", 0.0, 0.8333, 0.2366], ["H", 0.0, 0.3333, 0.2366], ["O", 0.9954, 0.4915, 0.5846], ["O", 0.8132, 0.1775, 0.9651], ["Ge", 0.0965, 0.5148, 0.7333], ["Sr", 0.7478, 0.9666, 0.8128], ["Sr", 0.4512, 0.3518, 0.6118], ["O", 0.7238, 0.7841, 0.7767], ["Sr", 0.72, 0.5917, 0.8087], ["O", 0.9895, 0.9904, 0.9655], ["Sr", 0.4144, 0.9924, 0.8853], ["Ge", 0.3429, 0.8393, 0.9547], ["Ge", 0.4612, 0.0903, 0.7875], ["Sr", 0.0235, 0.1051, 0.6061], ["O", 0.9958, 0.7193, 0.8086], ["O", 0.0573, 0.2365, 0.6449], ["O", 0.7803, 0.4298, 0.9275], ["O", 0.1281, 0.1217, 0.7766], ["O", 0.9201, 0.3113, 0.8484], ["Ge", 0.6514, 0.9289, 0.7071], ["O", 0.5513, 0.7423, 0.7141], ["O", 0.1898, 0.6561, 0.7102], ["O", 0.9999, 0.5159, 0.9661], ["O", 0.3161, 0.149, 0.9655], ["O", 0.507, 0.0003, 0.5852], ["O", 0.6344, 0.103, 0.7919], ["Sr", 0.8917, 0.4591, 0.8844], ["O", 0.5143, 0.977, 0.7053], ["Sr", 0.9367, 0.5808, 0.6812], ["O", 0.5067, 0.5132, 0.9652], ["O", 0.853, 0.1608, 0.584], ["O", 0.4389, 0.1982, 0.8112], ["O", 0.6464, 0.8349, 0.9669], ["O", 0.6569, 0.3068, 0.9678], ["O", 0.4907, 0.5065, 0.7762], ["O", 0.5431, 0.6934, 0.821], ["Ge", 0.7229, 0.2357, 0.9384], ["O", 0.8215, 0.4374, 0.7881], ["O", 0.8414, 0.7094, 0.6485], ["Ge", 0.0011, 0.579, 0.7916], ["O", 0.1209, 0.1284, 0.7067], ["O", 0.1298, 0.6772, 0.6443], ["O", 0.2059, 0.9861, 0.8663], ["O", 0.0889, 0.6304, 0.76], ["O", 0.9667, 0.9951, 0.9054], ["O", 0.7212, 0.5015, 0.8549], ["Sr", 0.1472, 0.9661, 0.932], ["Sr", 0.6301, 0.6436, 0.6737], ["Sr", 0.7731, 0.7941, 0.9346], ["Sr", 0.9777, 0.9276, 0.676], ["O", 0.18, 0.8301, 0.9683], ["O", 0.1473, 0.6007, 0.8623], ["Sr", 0.2783, 0.3104, 0.6725], ["O", 0.5209, 0.5453, 0.5828], ["Sr", 0.3533, 0.8381, 0.7444], ["O", 0.489, 0.9913, 0.969], ["Sr", 0.1429, 0.1729, 0.8713], ["O", 0.3238, 0.9084, 0.7923], ["O", 0.7366, 0.8521, 0.5823], ["Sr", 0.9297, 0.6347, 0.6127], ["O", 0.1803, 0.4232, 0.7453], ["O", 0.6624, 0.3459, 0.5867], ["Sr", 0.7496, 0.9857, 0.8816], ["O", 0.3212, 0.8169, 0.9211], ["Sr", 0.9554, 0.8031, 0.8699], ["Sr", 0.3135, 0.253, 0.7386], ["O", 0.837, 0.226, 0.9123], ["Sr", 0.4871, 0.3268, 0.9355], ["Sr", 0.3624, 0.7786, 0.8289], ["Sr", 0.2302, 0.3701, 0.7905], ["Ge", 0.9098, 0.581, 0.9456], ["Sr", 0.1647, 0.4888, 0.619], ["O", 0.7793, 0.0547, 0.7301], ["O", 0.1193, 0.8237, 0.5836], ["Sr", 0.947, 0.9701, 0.7434], ["O", 0.3263, 0.6706, 0.5849], ["O", 0.5072, 0.3988, 0.7026], ["Sr", 0.1534, 0.988, 0.8129], ["O", 0.1162, 0.5214, 0.808], ["O", 0.7763, 0.3242, 0.6602], ["Sr", 0.3767, 0.5733, 0.9298], ["O", 0.5997, 0.7215, 0.8982], ["O", 0.1783, 0.3288, 0.584], ["O", 0.2229, 0.3885, 0.8405], ["O", 0.3305, 0.6812, 0.9689], ["Sr", 0.9102, 0.221, 0.6834], ["O", 0.1837, 0.3618, 0.966], ["O", 0.8667, 0.7486, 0.7103], ["Sr", 0.3093, 0.9509, 0.6179], ["Sr", 0.5012, 0.5305, 0.8661], ["Sr", 0.6769, 0.2581, 0.8318], ["Sr", 0.5329, 0.1836, 0.678], ["Sr", 0.6981, 0.1769, 0.6175], ["O", 0.5725, 0.9935, 0.8508], ["Sr", 0.012, 0.1933, 0.9371], ["O", 0.4077, 0.5677, 0.6469], ["O", 0.9244, 0.4045, 0.7193], ["O", 0.3057, 0.1455, 0.5846], ["Sr", 0.7333, 0.2377, 0.7501], ["Sr", 0.3535, 0.7508, 0.6717], ["O", 0.9141, 0.9674, 0.8441], ["Ge", 0.5229, 0.6911, 0.7829], ["O", 0.5578, 0.1507, 0.9206], ["O", 0.4589, 0.13, 0.7531], ["O", 0.3537, 0.169, 0.6466], ["O", 0.7553, 0.9486, 0.678], ["Ge", 0.0977, 0.4492, 0.8422], ["O", 0.9745, 0.7032, 0.919], ["O", 0.5037, 0.9544, 0.6414], ["Sr", 0.6507, 0.6, 0.7352], ["O", 0.8331, 0.656, 0.9675], ["O", 0.3297, 0.357, 0.9021], ["Sr", 0.5376, 0.7756, 0.6126]]}, "structure_after_r2scan": {"lattice_angstrom": [[9.228, 5.328, 0.0], [-9.228, 5.328, 0.0], [0.0, 0.0, 49.76]], "sites_fractional": [["Si", 0.004, 0.4981, 0.5525], ["Si", 0.1606, 0.8295, 0.5522], ["Si", 0.9989, 0.0013, 0.5413], ["Si", 0.1705, 0.3368, 0.5516], ["Si", 0.3335, 0.6685, 0.5532], ["Si", 0.3298, 0.1598, 0.5526], ["Si", 0.5005, 0.5062, 0.5518], ["Si", 0.6809, 0.8378, 0.552], ["Si", 0.503, 0.9994, 0.5529], ["Si", 0.6635, 0.3336, 0.5541], ["Si", 0.8302, 0.6649, 0.5429], ["Si", 0.839, 0.1708, 0.552], ["C", 0.1661, 0.6671, 0.5389], ["C", 0.3316, 0.9954, 0.5392], ["C", 0.1681, 0.1668, 0.5378], ["C", 0.3338, 0.5023, 0.5383], ["C", 0.5061, 0.8331, 0.5399], ["C", 0.4971, 0.3328, 0.5399], ["C", 0.6667, 0.6676, 0.5369], ["C", 0.8345, 0.0042, 0.5365], ["C", 0.6688, 0.1696, 0.5397], ["C", 0.8336, 0.4987, 0.5394], ["C", 0.9984, 0.8329, 0.5366], ["C", 0.003, 0.3343, 0.5381], ["Si", 0.1679, 0.6668, 0.5011], ["Si", 0.334, 0.9988, 0.5012], ["Si", 0.1678, 0.168, 0.4994], ["Si", 0.3329, 0.5007, 0.5008], ["Si", 0.501, 0.8331, 0.5015], ["Si", 0.4992, 0.3323, 0.5015], ["Si", 0.6652, 0.6663, 0.4992], ["Si", 0.8323, 0.0013, 0.499], ["Si", 0.6668, 0.1675, 0.5014], ["Si", 0.8329, 0.4985, 0.5001], ["Si", 0.0005, 0.833, 0.4982], ["Si", 0.0011, 0.3343, 0.5007], ["C", 0.1667, 0.5, 0.4876], ["C", 0.3333, 0.8333, 0.4876], ["C", 0.1667, 1.0, 0.4876], ["C", 0.3333, 0.3333, 0.4876], ["C", 0.5, 0.6667, 0.4876], ["C", 0.5, 0.1667, 0.4876], ["C", 0.6667, 0.5, 0.4876], ["C", 0.8333, 0.8333, 0.4876], ["C", 0.6667, 1.0, 0.4876], ["C", 0.8333, 0.3333, 0.4876], ["C", 0.0, 0.6667, 0.4876], ["C", 0.0, 0.1667, 0.4876], ["Si", 0.1667, 0.5, 0.4495], ["Si", 0.3333, 0.8333, 0.4495], ["Si", 0.1667, 1.0, 0.4495], ["Si", 0.3333, 0.3333, 0.4495], ["Si", 0.5, 0.6667, 0.4495], ["Si", 0.5, 0.1667, 0.4495], ["Si", 0.6667, 0.5, 0.4495], ["Si", 0.8333, 0.8333, 0.4495], ["Si", 0.6667, 1.0, 0.4495], ["Si", 0.8333, 0.3333, 0.4495], ["Si", 0.0, 0.6667, 0.4495], ["Si", 0.0, 0.1667, 0.4495], ["C", 0.1667, 0.6667, 0.4369], ["C", 0.3333, 0.0, 0.4369], ["C", 0.1667, 0.1667, 0.4369], ["C", 0.3333, 0.5, 0.4369], ["C", 0.5, 0.8333, 0.4369], ["C", 0.5, 0.3333, 0.4369], ["C", 0.6667, 0.6667, 0.4369], ["C", 0.8333, 0.0, 0.4369], ["C", 0.6667, 0.1667, 0.4369], ["C", 0.8333, 0.5, 0.4369], ["C", 0.0, 0.8333, 0.4369], ["C", 0.0, 0.3333, 0.4369], ["Si", 0.1667, 0.6667, 0.3989], ["Si", 0.3333, 0.0, 0.3989], ["Si", 0.1667, 0.1667, 0.3989], ["Si", 0.3333, 0.5, 0.3989], ["Si", 0.5, 0.8333, 0.3989], ["Si", 0.5, 0.3333, 0.3989], ["Si", 0.6667, 0.6667, 0.3989], ["Si", 0.8333, 0.0, 0.3989], ["Si", 0.6667, 0.1667, 0.3989], ["Si", 0.8333, 0.5, 0.3989], ["Si", 0.0, 0.8333, 0.3989], ["Si", 0.0, 0.3333, 0.3989], ["C", 1.0, 0.5, 0.3864], ["C", 0.1667, 0.8333, 0.3864], ["C", 0.0, 0.0, 0.3864], ["C", 0.1667, 0.3333, 0.3864], ["C", 0.3333, 0.6667, 0.3864], ["C", 0.3333, 0.1667, 0.3864], ["C", 0.5, 0.5, 0.3864], ["C", 0.6667, 0.8333, 0.3864], ["C", 0.5, 1.0, 0.3864], ["C", 0.6667, 0.3333, 0.3864], ["C", 0.8333, 0.6667, 0.3864], ["C", 0.8333, 0.1667, 0.3864], ["Si", 1.0, 0.5, 0.3483], ["Si", 0.1667, 0.8333, 0.3483], ["Si", 0.0, 0.0, 0.3483], ["Si", 0.1667, 0.3333, 0.3483], ["Si", 0.3333, 0.6667, 0.3483], ["Si", 0.3333, 0.1667, 0.3483], ["Si", 0.5, 0.5, 0.3483], ["Si", 0.6667, 0.8333, 0.3483], ["Si", 0.5, 1.0, 0.3483], ["Si", 0.6667, 0.3333, 0.3483], ["Si", 0.8333, 0.6667, 0.3483], ["Si", 0.8333, 0.1667, 0.3483], ["C", 0.1667, 0.6667, 0.3357], ["C", 0.3333, 0.0, 0.3357], ["C", 0.1667, 0.1667, 0.3357], ["C", 0.3333, 0.5, 0.3357], ["C", 0.5, 0.8333, 0.3357], ["C", 0.5, 0.3333, 0.3357], ["C", 0.6667, 0.6667, 0.3357], ["C", 0.8333, 0.0, 0.3357], ["C", 0.6667, 0.1667, 0.3357], ["C", 0.8333, 0.5, 0.3357], ["C", 0.0, 0.8333, 0.3357], ["C", 0.0, 0.3333, 0.3357], ["H", 0.1667, 0.6667, 0.3141], ["H", 0.3333, 0.0, 0.3141], ["H", 0.1667, 0.1667, 0.3141], ["H", 0.3333, 0.5, 0.3141], ["H", 0.5, 0.8333, 0.3141], ["H", 0.5, 0.3333, 0.3141], ["H", 0.6667, 0.6667, 0.3141], ["H", 0.8333, 0.0, 0.3141], ["H", 0.6667, 0.1667, 0.3141], ["H", 0.8333, 0.5, 0.3141], ["H", 0.0, 0.8333, 0.3141], ["H", 0.0, 0.3333, 0.3141], ["Si", 0.0008, 0.5011, 0.0], ["Si", 0.1688, 0.8329, 0.0015], ["Si", 0.9976, 0.9988, 0.9981], ["Si", 0.1714, 0.3382, 0.9979], ["Si", 0.3341, 0.6656, 0.0022], ["Si", 0.3293, 0.1641, 0.998], ["Si", 0.5026, 0.5034, 0.9976], ["Si", 0.6636, 0.835, 0.9986], ["Si", 0.4988, 0.9987, 0.0019], ["Si", 0.6635, 0.3268, 1.0], ["Si", 0.832, 0.6625, 0.0008], ["Si", 0.8287, 0.1676, 0.9986], ["C", 0.1655, 0.6648, 0.0135], ["C", 0.3321, 0.0003, 0.0133], ["C", 0.1637, 0.1661, 0.0116], ["C", 0.3355, 0.5, 0.0126], ["C", 0.4985, 0.8324, 0.014], ["C", 0.4977, 0.3322, 0.0113], ["C", 0.6676, 0.6675, 0.012], ["C", 0.8319, 0.0015, 0.0115], ["C", 0.6647, 0.1637, 0.0134], ["C", 0.8313, 0.4957, 0.0127], ["C", 0.9996, 0.8317, 0.012], ["C", 0.999, 0.3329, 0.0113], ["Si", 0.1664, 0.6663, 0.051], ["Si", 0.3334, 0.0009, 0.0508], ["Si", 0.1664, 0.1671, 0.0496], ["Si", 0.3343, 0.4998, 0.0503], ["Si", 0.5005, 0.8335, 0.051], ["Si", 0.4995, 0.3335, 0.0496], ["Si", 0.6668, 0.6671, 0.05], ["Si", 0.8336, 0.001, 0.0497], ["Si", 0.6668, 0.1662, 0.0508], ["Si", 0.833, 0.4992, 0.0505], ["Si", 0.0002, 0.8338, 0.0503], ["Si", 0.0002, 0.3331, 0.0498], ["C", 0.1667, 0.5, 0.0631], ["C", 0.3333, 0.8333, 0.0631], ["C", 0.1667, 1.0, 0.0631], ["C", 0.3333, 0.3333, 0.0631], ["C", 0.5, 0.6667, 0.0631], ["C", 0.5, 0.1667, 0.0631], ["C", 0.6667, 0.5, 0.0631], ["C", 0.8333, 0.8333, 0.0631], ["C", 0.6667, 1.0, 0.0631], ["C", 0.8333, 0.3333, 0.0631], ["C", 0.0, 0.6667, 0.0631], ["C", 0.0, 0.1667, 0.0631], ["Si", 0.1667, 0.5, 0.1012], ["Si", 0.3333, 0.8333, 0.1012], ["Si", 0.1667, 1.0, 0.1012], ["Si", 0.3333, 0.3333, 0.1012], ["Si", 0.5, 0.6667, 0.1012], ["Si", 0.5, 0.1667, 0.1012], ["Si", 0.6667, 0.5, 0.1012], ["Si", 0.8333, 0.8333, 0.1012], ["Si", 0.6667, 1.0, 0.1012], ["Si", 0.8333, 0.3333, 0.1012], ["Si", 0.0, 0.6667, 0.1012], ["Si", 0.0, 0.1667, 0.1012], ["C", 0.1667, 0.6667, 0.1139], ["C", 0.3333, 0.0, 0.1139], ["C", 0.1667, 0.1667, 0.1139], ["C", 0.3333, 0.5, 0.1139], ["C", 0.5, 0.8333, 0.1139], ["C", 0.5, 0.3333, 0.1139], ["C", 0.6667, 0.6667, 0.1139], ["C", 0.8333, 0.0, 0.1139], ["C", 0.6667, 0.1667, 0.1139], ["C", 0.8333, 0.5, 0.1139], ["C", 0.0, 0.8333, 0.1139], ["C", 0.0, 0.3333, 0.1139], ["Si", 0.1667, 0.6667, 0.1518], ["Si", 0.3333, 0.0, 0.1518], ["Si", 0.1667, 0.1667, 0.1518], ["Si", 0.3333, 0.5, 0.1518], ["Si", 0.5, 0.8333, 0.1518], ["Si", 0.5, 0.3333, 0.1518], ["Si", 0.6667, 0.6667, 0.1518], ["Si", 0.8333, 0.0, 0.1518], ["Si", 0.6667, 0.1667, 0.1518], ["Si", 0.8333, 0.5, 0.1518], ["Si", 0.0, 0.8333, 0.1518], ["Si", 0.0, 0.3333, 0.1518], ["C", 1.0, 0.5, 0.1643], ["C", 0.1667, 0.8333, 0.1643], ["C", 0.0, 0.0, 0.1643], ["C", 0.1667, 0.3333, 0.1643], ["C", 0.3333, 0.6667, 0.1643], ["C", 0.3333, 0.1667, 0.1643], ["C", 0.5, 0.5, 0.1643], ["C", 0.6667, 0.8333, 0.1643], ["C", 0.5, 1.0, 0.1643], ["C", 0.6667, 0.3333, 0.1643], ["C", 0.8333, 0.6667, 0.1643], ["C", 0.8333, 0.1667, 0.1643], ["Si", 1.0, 0.5, 0.2024], ["Si", 0.1667, 0.8333, 0.2024], ["Si", 0.0, 0.0, 0.2024], ["Si", 0.1667, 0.3333, 0.2024], ["Si", 0.3333, 0.6667, 0.2024], ["Si", 0.3333, 0.1667, 0.2024], ["Si", 0.5, 0.5, 0.2024], ["Si", 0.6667, 0.8333, 0.2024], ["Si", 0.5, 1.0, 0.2024], ["Si", 0.6667, 0.3333, 0.2024], ["Si", 0.8333, 0.6667, 0.2024], ["Si", 0.8333, 0.1667, 0.2024], ["C", 0.1667, 0.6667, 0.2151], ["C", 0.3333, 0.0, 0.2151], ["C", 0.1667, 0.1667, 0.2151], ["C", 0.3333, 0.5, 0.2151], ["C", 0.5, 0.8333, 0.2151], ["C", 0.5, 0.3333, 0.2151], ["C", 0.6667, 0.6667, 0.2151], ["C", 0.8333, 0.0, 0.2151], ["C", 0.6667, 0.1667, 0.2151], ["C", 0.8333, 0.5, 0.2151], ["C", 0.0, 0.8333, 0.2151], ["C", 0.0, 0.3333, 0.2151], ["H", 0.1667, 0.6667, 0.2366], ["H", 0.3333, 0.0, 0.2366], ["H", 0.1667, 0.1667, 0.2366], ["H", 0.3333, 0.5, 0.2366], ["H", 0.5, 0.8333, 0.2366], ["H", 0.5, 0.3333, 0.2366], ["H", 0.6667, 0.6667, 0.2366], ["H", 0.8333, 0.0, 0.2366], ["H", 0.6667, 0.1667, 0.2366], ["H", 0.8333, 0.5, 0.2366], ["H", 0.0, 0.8333, 0.2366], ["H", 0.0, 0.3333, 0.2366], ["O", 0.9954, 0.4862, 0.5844], ["O", 0.8162, 0.176, 0.9653], ["Ge", 0.0993, 0.4694, 0.7317], ["Sr", 0.7593, 0.9483, 0.8132], ["Sr", 0.4543, 0.3461, 0.6118], ["O", 0.7294, 0.7583, 0.7779], ["Sr", 0.7417, 0.5714, 0.8105], ["O", 0.99, 0.9869, 0.9656], ["Sr", 0.4238, 0.988, 0.8858], ["Ge", 0.3469, 0.8342, 0.9546], ["Ge", 0.4592, 0.0472, 0.7867], ["Sr", 0.023, 0.0942, 0.6034], ["O", 0.0064, 0.6851, 0.8071], ["O", 0.0485, 0.2079, 0.6441], ["O", 0.7928, 0.423, 0.927], ["O", 0.1199, 0.0803, 0.7762], ["O", 0.9231, 0.2748, 0.8483], ["Ge", 0.6394, 0.8846, 0.7078], ["O", 0.5452, 0.7047, 0.7194], ["O", 0.1905, 0.6113, 0.7088], ["O", 0.0046, 0.5139, 0.9665], ["O", 0.3171, 0.1483, 0.9658], ["O", 0.5049, 0.9995, 0.585], ["O", 0.6364, 0.0695, 0.7911], ["Sr", 0.892, 0.4296, 0.8834], ["O", 0.5024, 0.9315, 0.7042], ["Sr", 0.92, 0.5327, 0.6805], ["O", 0.5082, 0.5121, 0.9653], ["O", 0.8537, 0.159, 0.5838], ["O", 0.4319, 0.151, 0.8107], ["O", 0.6485, 0.8347, 0.9669], ["O", 0.6606, 0.3068, 0.9677], ["O", 0.5004, 0.4763, 0.7798], ["O", 0.5497, 0.6771, 0.8224], ["Ge", 0.7228, 0.2283, 0.9387], ["O", 0.8226, 0.4049, 0.7879], ["O", 0.81, 0.6504, 0.6496], ["Ge", 0.0058, 0.5414, 0.7903], ["O", 0.1073, 0.0759, 0.7049], ["O", 0.1156, 0.6591, 0.6444], ["O", 0.2078, 0.9644, 0.8673], ["O", 0.093, 0.5853, 0.7587], ["O", 0.9685, 0.9842, 0.9055], ["O", 0.7215, 0.4693, 0.8549], ["Sr", 0.1527, 0.9661, 0.9329], ["Sr", 0.6063, 0.599, 0.6753], ["Sr", 0.7736, 0.7856, 0.9359], ["Sr", 0.9581, 0.8714, 0.6754], ["O", 0.1851, 0.8278, 0.9681], ["O", 0.1483, 0.5641, 0.8621], ["Sr", 0.2627, 0.2726, 0.6717], ["O", 0.5192, 0.5407, 0.5832], ["Sr", 0.3524, 0.7902, 0.7438], ["O", 0.4903, 0.989, 0.9688], ["Sr", 0.1444, 0.1507, 0.871], ["O", 0.3274, 0.8638, 0.7919], ["O", 0.7346, 0.8499, 0.5827], ["Sr", 0.9218, 0.6213, 0.6114], ["O", 0.188, 0.3827, 0.744], ["O", 0.6648, 0.3451, 0.5866], ["Sr", 0.7525, 0.9675, 0.8817], ["O", 0.3317, 0.8089, 0.921], ["Sr", 0.9586, 0.7865, 0.8734], ["Sr", 0.2984, 0.1971, 0.7367], ["O", 0.8277, 0.2043, 0.9122], ["Sr", 0.4892, 0.3245, 0.9362], ["Sr", 0.3637, 0.7526, 0.8314], ["Sr", 0.2334, 0.3311, 0.7897], ["Ge", 0.9139, 0.5757, 0.9458], ["Sr", 0.1575, 0.473, 0.618], ["O", 0.7723, 0.0176, 0.729], ["O", 0.1124, 0.8198, 0.5833], ["Sr", 0.9353, 0.9266, 0.7429], ["O", 0.3253, 0.6679, 0.5854], ["O", 0.4931, 0.3573, 0.7033], ["Sr", 0.1535, 0.9521, 0.813], ["O", 0.1156, 0.48, 0.8071], ["O", 0.7672, 0.2834, 0.6617], ["Sr", 0.3751, 0.5642, 0.9299], ["O", 0.6038, 0.701, 0.8983], ["O", 0.1775, 0.3242, 0.5836], ["O", 0.23, 0.3595, 0.8397], ["O", 0.3328, 0.6766, 0.969], ["Sr", 0.8929, 0.1711, 0.6821], ["O", 0.1828, 0.3565, 0.9659], ["O", 0.8532, 0.7011, 0.711], ["Sr", 0.3081, 0.9423, 0.6161], ["Sr", 0.5025, 0.505, 0.8668], ["Sr", 0.6763, 0.2278, 0.8304], ["Sr", 0.5218, 0.1446, 0.6774], ["Sr", 0.6948, 0.1679, 0.6162], ["O", 0.5761, 0.9736, 0.8511], ["Sr", 0.0131, 0.1867, 0.9369], ["O", 0.3958, 0.5417, 0.6468], ["O", 0.926, 0.3581, 0.7185], ["O", 0.3041, 0.1422, 0.5845], ["Sr", 0.7294, 0.2021, 0.7491], ["Sr", 0.339, 0.7245, 0.67], ["O", 0.9184, 0.9384, 0.8443], ["Ge", 0.5363, 0.6581, 0.7856], ["O", 0.5563, 0.149, 0.9212], ["O", 0.4536, 0.0872, 0.7525], ["O", 0.3591, 0.1544, 0.6455], ["O", 0.7331, 0.8899, 0.6781], ["Ge", 0.1002, 0.4146, 0.8414], ["O", 0.9815, 0.7022, 0.9201], ["O", 0.4977, 0.9379, 0.6417], ["Sr", 0.6407, 0.5497, 0.736], ["O", 0.8333, 0.6481, 0.9675], ["O", 0.3265, 0.3412, 0.9024], ["Sr", 0.5357, 0.7531, 0.6127]]}, "definitions": "The barrier for holes is the channel's valence edge less the insulator's, and that for electrons is the insulator's conduction edge less the channel's. By our own rule, the glass's valence edge passes over one filled level for every 20 anions, which in oxides usually puts it 0.2 to 0.7 eV under the highest, and with nitrogen can put it further. Its conduction edge passes over up to as many empty levels that are spread over fewer than ten atoms.", "run_times": ["r²SCAN and HSE06 on the channel's crystal (8 atoms): 8 s on 16 vCPUs (Intel Xeon).", "melt, quench and vibrations of the glass with PET-MAD, 6 runs (99 atoms): 1,596 to 2,831 s each on 4 vCPUs (AMD EPYC, Intel Xeon).", "r²SCAN relaxation of the glass in the DFT code, 6 runs (99 atoms): 202 to 524 s each on 16 vCPUs (AMD EPYC, Intel Xeon).", "levels of the glass in the DFT code, once with HSE06 and twice with dielectric-dependent PBE0, 6 runs (99 atoms): 250 to 460 s each on 16 vCPUs (AMD EPYC, Intel Xeon).", "melt and quench of the insulator on the channel with PET-MAD, 10 runs (279 atoms): 861 to 2,237 s each on 16 vCPUs (AMD EPYC, Intel Xeon).", "r²SCAN relaxation of the stack in the DFT code, 10 runs (375 atoms): 296 to 822 s each on 16 vCPUs (AMD EPYC, Intel Xeon)."]}